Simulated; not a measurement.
{"formula": "La2SbP", "space_group": "P4/mmm", "property": "optical response and colour of a metal", "method": {"name": "r²SCAN+rVV10", "program": "dft", "known_error": "In our tests on 21 metals, its reflectance near 633 nm missed the measured one by 4 percentage points in the median, but by 19 to 28 in copper, TiN and AuAl₂, and in an earlier test by 38 in VN."}, "notes": ["The spectrum is that of independent particles, without local fields or spin–orbit coupling. The free electrons' damping isn't calculated, but taken as 0.1 eV. The transitions between bands are smeared by 0.1 eV, and their lifetimes, which would smooth peaks and dips, are left out.", "A reflectance is a flat surface's at normal incidence, and the colour is that of its mirror reflection in daylight. They and ε are means over polarisations. The film is free-standing and has that mean ε, and the sunlight is AM1.5G. The sphere is far smaller than the wavelength, and a value for a range is a mean over photon energy. The dip is the lowest clear local minimum from 390 to 750 nm, and its place is only rough.", "r²SCAN+rVV10 misplaces the f levels of La, so the transitions from or to them are unreliable."], "caution": "Some of these results are doubtful; see the notes after them.", "values": {"unscreened_plasma_energy_of_free_electrons_eV": null, "polarisation_of_plasmon_and_onset": "none, as they are those of the mean ε", "lowest_plasmon_eV": null, "interband_onset_eV": null, "reflectance_percent": {"450 nm": 35, "550 nm": 32, "633 nm": 34, "650 nm": 34}, "permittivity_at_633_nm": {"ε1": 7.9, "ε2": 8.6}, "dip_in_reflectance": {"wavelength_nm": 550, "reflectance_percent": 32}, "interband_ε2": {"0.5 eV": 9.5, "0.75 eV": 12, "1 eV": 10, "1.25 eV": 9.2, "1.5 eV": 9.5, "2 eV": 8.4, "3 eV": 9.7, "5 eV": 8.1}, "colour_CIELAB": {"L*": 64, "a*": 2, "b*": -3, "C*": 3}, "sunlight_absorbed_by_an_opaque_piece_percent": 64, "daylight_through_a_10_nm_film_percent": 45, "width_of_hyperbolic_range_eV": 0.0, "absorption_of_a_small_sphere_in_water_um2_per_um3": {"400 to 700 nm": 11, "700 to 1350 nm": 4.8}, "mean_interband_ε2_from_800_to_2500_nm": 10}, "structure": {"cell": {"a": 4.459, "c": 6.315}, "sites": [["La", "1a", 0, 0, 0], ["La", "1d", 0.5, 0.5, 0.5], ["Sb", "1b", 0, 0, 0.5], ["P", "1c", 0.5, 0.5, 0]], "relaxed_in": "r²SCAN+rVV10", "starting_structure": "a calculated one from the Alexandria database"}, "ground_state": {"method": "r²SCAN+rVV10", "program": "dft", "energy_above_hull_meV_per_atom": 93, "magnetic_order": "none"}, "notes_on_the_results": {"notes": ["In this method it is a semimetal, whose few free carriers depend on how the Fermi level is smeared. Their plasma energy comes out about 0.6 eV (0.6 across c and 0.7 along c), which is too rough to count as a value, and the plasmon gets none either.", "Up to 8 eV, the mean ε₂ of the transitions between bands has local peaks of 12 at 0.7 eV, 11 at 3.9 eV and 9.8 at 5.7 eV. It is already over 1 at 0.3 eV, the lowest energy that is looked at, so no onset is given.", "The absorption of a small sphere of it in water has no strong, clear peak between 0.5 and 5 eV, but rises to 44 μm² per μm³ by 5 eV. The sphere's plasmon needs ε₁ near −3.5 and a small ε₂.", "The remaining notes are on the crystal's structure and ground state.", "The ground state's bands, in r²SCAN+rVV10, touch or overlap only slightly, and that functional can close a real gap."]}, "run_times": {"this_property": ["r²SCAN+rVV10 single point with independent-particle optics (4 atoms, 490 k-points, 245-point k-mesh for the optics, 80 bands, k·p interpolation between the k-points): 47 s on 4 vCPUs (Intel Xeon)."]}}